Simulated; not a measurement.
{"formula": "Cs6Au2ClF3", "space_group": "C2/m", "property": "Bader charges", "method": {"name": "r²SCAN+rVV10, with Bader's analysis of the density", "program": "our DFT code", "known_error": "In our tests on over 100 crystals, our DFT code's and VASP's mean charges of an element differed by 0.01 e in the median, and by about 0.3 e at most, in perchlorates, where our DFT code's match a calculation with all the electrons."}, "notes": ["A Bader charge is not an oxidation state: in a salt it's usually smaller, and in an alloy it also counts how the atoms share the space.", "Our own script averages the atoms' charges, and gives any maximum of the density on a bond between two like atoms of a non-metal or metalloid to those atoms.", "The values leave out spin–orbit coupling.", "The remaining notes are on the crystal's structure and ground state.", "In our tests on compounds of Rh, Ir, Pd, Pt or Au with oxygen or a halogen, the gap in r²SCAN+rVV10 was typically 30 to 50% narrower than HSE06's, which may itself be too wide."], "structure": {"cell": {"a": 20.279, "b": 4.582, "c": 9.07, "beta": 112.11}, "sites": [["Cs", "4i", 0.1484, 0, 0.6707], ["Cs", "4i", 0.182, 0, 0.1173], ["Cs", "4i", 0.4952, 0, 0.7229], ["Au", "4i", 0.2962, 0, 0.5555], ["Cl", "2a", 0, 0, 0], ["F", "2c", 0, 0, 0.5], ["F", "4i", 0.3366, 0, 0.1155]], "relaxed_in": "r²SCAN+rVV10", "starting_structure": "a calculated one from the Alexandria database"}, "values": {"mean_charges_e": {"Cs": 0.83, "Au": -0.74, "Cl": -0.85, "F": -0.89}, "mean_basin_volumes_Å3": {"Cs": 36.5, "Au": 38.0, "Cl": 37.8, "F": 18.6}}, "ground_state": {"method": "r²SCAN+rVV10", "program": "our DFT code", "energy_above_hull_meV_per_atom": 43, "magnetic_order": "none"}, "run_times": {"this_property": ["Our DFT code, r²SCAN+rVV10 single point with Bader charges (12 atoms, 96 k-points): 8 s on 16 vCPUs (AMD EPYC)."]}}